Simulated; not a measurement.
{"formula": "Ti2VIr5", "space_group": "Pbam", "property": "magnetic ground state among collinear orders", "method": {"name": "r²SCAN", "program": "dft", "known_error": "On metals of V to Ni other than oxides and halides in our tests, it told rightly whether a magnet has a net moment or is an antiferromagnet in 82 of 96, made strong magnets' net moments 14% too large on average, and gave moments to 13 of 22 that have no magnetic order. Its competing phases and elements may have used any of our builds. Put on one zero, their energies agreed within 0.13 meV per atom in nine of ten, but about one magnetic run in fifty ended in another state."}, "notes": ["The values leave out spin–orbit coupling."], "structure": {"cell": {"a": 5.403, "b": 10.649, "c": 3.984}, "sites": [["Ti", "4g", 0.1855, 0.3589, 0], ["V", "2b", 0, 0, 0.5], ["Ir", "2d", 0, 0.5, 0.5], ["Ir", "4g", 0.2007, 0.1088, 0], ["Ir", "4h", 0.0578, 0.759, 0.5]], "relaxed_in": "r²SCAN", "starting_structure": "a calculated one from the Alexandria database"}, "values": {"magnetic_order": "none", "kind_of_order_is_decided_in_this_method": true, "net_moment_μB_per_formula_unit": 0.0}, "ground_state": {"method": "r²SCAN", "program": "dft", "energy_above_hull_meV_per_atom": 9}, "notes_on_the_results": {"notes": ["No lower state came from starting with parallel or opposed spins."]}}